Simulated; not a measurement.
{"formula": "Rb2USb3O12", "space_group": "R-3m", "property": "plasma frequency and Fermi velocity", "method": {"name": "r²SCAN", "program": "The DFT code and BoltzTraP2 26.3.1", "known_error": "In our tests on 28 metals, its plasma frequencies missed the measured ones by 13% in the median and were mostly too high, most of all in the magnets Fe and FeSn, at 1.7 and 2.6 times the measured."}, "notes": ["BoltzTraP2 interpolated the bands from 231 irreducible k-points. The sums over the Fermi surface are at 300 K, without spin–orbit coupling. The plasma frequency is Drude's, unscreened. All electrons are taken to have one mean free path λ, which isn't calculated. Correlations that make electrons heavier are left out.", "In reality an actinide's 5f bands are much changed by spin–orbit coupling and by correlation, which are left out, so these figures are only a rough guide wherever those bands reach the Fermi level.", "These are the figures of the magnetic order that is given, and can change much with that order.", "The remaining notes are on the crystal's structure and ground state.", "Without a U, r²SCAN can turn an insulating oxide or halide with moments into a metal.", "r²SCAN can give a metal moments that are too large, or that the real one lacks, and can choose the wrong order."], "caution": "The crystal's structure or ground state is in some doubt; see the notes after the results.", "structure": {"cell": {"a": 7.288, "c": 18.981}, "sites": [["Rb", "6c", 0, 0, 0.3904], ["U", "3a", 0, 0, 0], ["Sb", "9d", 0.5, 0, 0.5], ["O", "18h", 0.1312, 0.8688, 0.9357], ["O", "18h", 0.1322, 0.8678, 0.1869]], "relaxed_in": "r²SCAN", "starting_structure": "a calculated one from the Alexandria database"}, "values": {"plasma_frequency_eV": 0.89, "rms_fermi_velocity_1e5_m_per_s": 1.13, "resistivity_times_mean_free_path_1e-16_ohm_m2": 73.9, "lowest_plasma_frequency_eV": 0.85, "highest_plasma_frequency_eV": 0.92, "resistivity_times_mean_free_path_along_best_axis_1e-16_ohm_m2": 68.8, "resistivity_times_mean_free_path_along_worst_axis_1e-16_ohm_m2": 86.8, "spin_polarisation_of_current_percent": -99}, "ground_state": {"method": "r²SCAN", "program": "dft", "energy_above_hull_meV_per_atom": 50, "magnetic_order": "ferromagnetic", "kind_of_order_is_decided_in_this_method": false}, "notes_on_the_results": {"notes": ["The plasma frequency is 0.92 eV in the ab plane and 0.85 along c, with a root mean square of 0.89.", "The resistivity times λ is 68.8 × 10⁻¹⁶ Ω m² in the ab plane and 86.8 along c, with a harmonic mean of 73.9.", "The mean plasma frequency is 0.05 eV for the majority spin and 0.89 eV for the minority spin, which add in squares. In these sums the two spins have 0.00 and 0.38 states per eV and atom. With one relaxation time, the current's spin polarisation is 99%, in favour of the minority spin.", "The remaining notes are on the crystal's structure and ground state.", "The magnetic order is undecided, since the lowest states are too close to rank with confidence.", "The ground state's Fermi level lies about 0.2 eV below a gap of about 2.0 eV, with 1 hole between them for every 18 atoms.", "Spin–orbit coupling takes the ground state's density of states at the Fermi level from 0.36 to 0.44 per eV per atom."]}, "run_times": {"this_property": ["r²SCAN single point with band energies, 5 runs (18 atoms, 7×7×7 k-mesh, spin-polarised): from 28 s (bands at 85 k-points) to 82 s (bands at 320 k-points) on 16 vCPUs (Intel Xeon), summing to 4.3 min.", "BoltzTraP2, band interpolation and Boltzmann transport, 3 runs (18 atoms, 8 bands): from 4 s (85 irreducible k-points) to 5 s (231 irreducible k-points) on 4 vCPUs (AMD EPYC), summing to 14 s.", "Together these used 71 vCPU-minutes."]}}